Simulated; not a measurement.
{"formula": "Ba2LaMoO6", "space_group": "C2/m", "property": "relaxed structure and formation energy", "method": {"name": "r²SCAN+U (U = 2.7 eV on Mo)", "program": "dft", "known_error": "On oxides and halides with a U in our tests, it missed measured formation enthalpies by 0.03 eV per atom and volumes by 1% on average. Its competing phases and elements may have used any of our builds. Put on one zero, their energies agreed within 0.13 meV per atom in nine of ten, but about one magnetic run in fifty ended in another state."}, "notes": ["A learned potential took the relaxation's first steps, and DFT finished it. No distortion of lower symmetry was looked for, except any that an order of spins or orbitals brings, so the crystal may be unstable against one.", "The hull is built from a list of measured and predicted phases of these elements, in the same method. Most of those were relaxed by a learned potential and then loosely by DFT, which in a few left the potential's cell as it was.", "The energies of the metals with a U, and of O₂, F₂ and Cl₂, each have a shift that is fitted to measured formation enthalpies.", "A label such as O1 counts that element's sites, in the structure's order.", "The formation energy is relative to bcc Ba, double hcp La, Mo's fitted energy and O₂'s fitted energy.", "Its gap is called direct or indirect in the zone of the magnetic cell, which is twice as large as the crystal's primitive cell and folds its bands.", "The gap in r²SCAN+U may be too narrow, but a U on Mo or W can also open a gap in a crystal that is really a metal.", "r²SCAN+U can choose the wrong magnetic order, or give one to a crystal that really has none.", "A U can give moments to a compound with one d electron that really has none, as it does the metal SrVO₃, and VO₂, whose ions really pair."], "caution": "Some of these results are doubtful; see the notes after them.", "values": {"formation_energy_eV_per_atom": -2.992, "energy_above_hull_meV_per_atom": 16, "band_gap_eV": 1.08, "gap_is_direct": false, "least_direct_gap_eV": 1.11, "density_g_per_cm3": 6.29, "volume_Å3_per_atom": 15.99, "magnetic_order": "antiferromagnetic", "kind_of_order_is_decided_in_this_method": true, "net_moment_μB_per_formula_unit": 0.0, "dimensions_of_bonding": 3, "is_polar": false, "nearest_neighbours_Å": {"Mo–O": 1.91, "La–O": 2.36, "Ba–O": 2.74}, "neighbours": {"Ba": "12 O at 2.74 to 3.45 Å [distorted BaO₁₂ cuboctahedron]", "La": "6 O (4 at 2.36 and 2 at 2.42 Å) [LaO₆ octahedron]", "Mo": "6 O (2 at 1.91 and 4 at 2.03 Å) [MoO₆ octahedron]", "O1": "1 Mo at 1.91 Å, 1 La at 2.42 Å and 3 Ba (1 at 2.74 and 2 at 3.10 Å)", "O2": "1 Mo at 2.03 Å, 1 La at 2.36 Å and 4 Ba (2 at 2.77 to 2.81 and 2 at 3.25 to 3.36 Å)"}, "shortest_distances_of_other_pairs_Å": {"Ba–Mo": 3.69, "Ba–La": 3.7}, "lowest_mixture_of_other_formulas": [{"formula": "Ba2MoO5", "space_group": "Pna2_1", "share_of_atoms": 0.4, "formation_energy_eV_per_atom": -2.771, "structure_is_by_analogy": true}, {"formula": "Ba2MoO4", "space_group": "Immm", "share_of_atoms": 0.35, "formation_energy_eV_per_atom": -2.735, "structure_is_from": "Alexandria"}, {"formula": "La2O3", "space_group": "P-3m1", "share_of_atoms": 0.25, "formation_energy_eV_per_atom": -3.771, "structure_is_from": "the Materials Project"}], "energy_above_that_mixture_meV_per_atom": 16}, "structure": {"cell": {"a": 10.439, "b": 6.105, "c": 6.167, "beta": 125.55}, "sites": [["Ba", "4i", 0.2472, 0, 0.7378], ["La", "2a", 0, 0, 0], ["Mo", "2d", 0, 0.5, 0.5], ["O", "4i", 0.2807, 0, 0.213], ["O", "8j", 0.0383, 0.2667, 0.3104]], "relaxed_in": "r²SCAN+U (U = 2.7 eV on Mo)", "before_relaxation": {"source": "a guess, made by putting other elements into another crystal's structure, and relaxing or resizing it with learned potentials", "space_group": "P-1", "cell": {"a": 6.058, "b": 6.065, "c": 6.066, "alpha": 119.72, "beta": 119.47, "gamma": 90.28}, "sites": [["Ba", "2i", 0.253, 0.748, 0.5], ["La", "1a", 0, 0, 0], ["Mo", "1e", 0.5, 0.5, 0], ["O", "2i", 0.2224, 0.2994, 0.9738], ["O", "2i", 0.2868, 0.2907, 0.5456], ["O", "2i", 0.3157, 0.7682, 0.0077]]}}, "notes_on_the_results": {"notes": ["The crystal's relaxation began in space group P-1 with 10 atoms in the primitive cell, and ended within 0.03 Å of the higher symmetry of space group C2/m.", "Through its 12 O, Ba shares faces with 6 Ba, 4 La and 4 Mo, and corners with 12 Ba. Through its 6 O, La shares faces with 8 Ba, and corners with 6 Mo. Through its 6 O, Mo shares faces with 8 Ba, and corners with 6 La.", "Another structure of this formula, one built by analogy with a form of Ba₂GdMoO₆, in space group P-1, lies 2 meV per atom above the crystal, which counts as a tie, and has nearly the same volume.", "The relaxed crystal is itself among the listed phases, one from Alexandria.", "Occupations of the d shells' natural orbitals, out of 1 for each spin, with U = 2.7 eV on Mo: Mo, majority 0.97, 0.41, 0.38, 0.33, 0.32 and minority 0.39, 0.38, 0.28 × 2, 0.23.", "The electrons with a U may settle in several states, and this is the lowest that a search found in this cell."]}, "run_times": {"relaxation_and_ground_state": ["The learned potential PET-MAD, first guess at the structure, which DFT may not use (10 atoms): 19 s on 4 vCPUs (AMD EPYC).", "r²SCAN+U single point, 6 runs: from 8 s (10 atoms, 4×4×4 k-mesh, light settings) to 29 s (10 atoms, 4×4×4 k-mesh, spin-polarised) on 4 vCPUs (AMD EPYC), summing to 93 s.", "r²SCAN+U single point, 7 runs (spin-polarised): from 8 s to 27 s (both of those: 20 atoms, 32 k-points, light settings) on 16 vCPUs, summing to 1.8 min.", "r²SCAN+U search for the lowest filling of the orbitals, 2 runs (spin-polarised, light settings): 29 s (20 atoms, 8 k-points) and 91 s (10 atoms, 3×3×3 k-mesh) on 4 vCPUs (AMD EPYC).", "r²SCAN+U relaxation, 3 runs (spin-polarised): from 20 s (10 atoms, 6×6×6 k-mesh, 2 steps) to 38 s (10 atoms, 5×5×5 k-mesh, 15 steps) on 16 vCPUs (AMD EPYC), summing to 84 s.", "r²SCAN+U single point with band energies, 2 runs (20 atoms, 108 k-points, spin-polarised): 15 s (bands at 66 k-points) and 41 s (bands at 133 k-points) on 16 vCPUs (AMD EPYC).", "Together these used 81 vCPU-minutes."]}}